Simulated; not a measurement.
{"material": "amorphous Ta₀.₆Sc₀.₄O₂.₁ on GaN", "family": "amorphous insulators on GaN and silicon carbide", "design": {"channel": "GaN", "host": "Ta", "guest": "Sc", "share": 0.4, "nitrogen": 0}, "what": "one cell of amorphous Ta₀.₆Sc₀.₄O₂.₁", "formula": "Sc13Ta19O67", "method": "Quenched from the melt with the learned potential PET-MAD, which also gave the vibrations, and relaxed with its cell in r²SCAN (our DFT code). The gap with vibrations is from one snapshot, so its difference from the gap at rest is noisy. A gap is at Γ. It passes over one filled level for every 20 anions, and up to as many empty ones that are spread over fewer than ten atoms. The optical permittivity is from r²SCAN in VASP.", "check_against_measurements": {"summary": "Barriers for holes were compared with 18 photoemission values from three groups, mostly of simple oxides on GaN. A change of insulator within one group's values was 0.63 eV off, against 1.03 eV for predicting no change, but among the metal oxides alone it was hardly better than predicting no change. Barriers for electrons failed the same check (1.6 eV off, no better than no change), and oxynitrides, the interface's own dipole and the other properties are unchecked.", "properties": {"barrier for holes": {"bar": "missed, with an error in a change of 0.63 eV, where 0.5 was allowed and predicting no change gives 1.03", "least_change_taken_as_resolved": "0.65 eV"}}, "failed": {"barrier for electrons": "an error in a change of 1.63 eV, against a bar of 0.50 and 1.60 for predicting no change"}}, "known_limit": "Against 12 measured cases on GaN and SiC, ten of this method's conduction edges were within about 0.8 eV, as often high as low. MgO's was about 3 eV too low, and that of an oxide of Al and Ti 1.5 eV too high. So a change in the barrier for electrons between insulators was no better than predicting none.", "caveats": ["By our own rule, a cell is partly crystallised if its cations' strongest Bragg peak is over half a perfect crystal's. Glassy ones have 0.15 to 0.4 of it, and some lie between.", "The hybrid's gaps of these glasses can miss those of real films by about 2 eV either way. Silica's is 9.9 eV against a measured 8.9 (Afanas'ev and Stesmans, 2000), and MgO's barriers on GaN are 2.3 eV for holes and 0.1 for electrons, against a measured 1.2 and 2.8 (Supardan and colleagues, 2019)."], "quench_ps": 14.7, "partly_crystallised": false, "density_g_cm3": 5.913, "optical_permittivity_zz": 3.803, "gap_ev": {"r2scan": 4.179, "hse06": 5.282, "dielectric_dependent_pbe0": 6.178, "dielectric_dependent_pbe0_with_vibrations": 5.883}, "cations": {"Sc": {"anions_around": 5.692, "median_bond_angstrom": 2.082}, "Ta": {"anions_around": 5.632, "median_bond_angstrom": 1.971}}, "largest_force_left_ev_angstrom": 0.028, "structure_from_learned_potential": {"lattice_angstrom": [[11.24, 0.0, 0.0], [0.0, 11.24, 0.0], [0.0, 0.0, 11.24]], "sites_fractional": [["O", 0.8836, 0.8366, 0.4944], ["Sc", 0.6328, 0.1166, 0.5008], ["Ta", 0.9032, 0.9618, 0.353], ["O", 0.3347, 0.3363, 0.6082], ["O", 0.7557, 0.9952, 0.4459], ["O", 0.6029, 0.5027, 0.7191], ["O", 0.2204, 0.8084, 0.162], ["Sc", 0.4597, 0.593, 0.2784], ["O", 0.1472, 0.4886, 0.2387], ["O", 0.5242, 0.1691, 0.6383], ["Ta", 0.9346, 0.2415, 0.7386], ["O", 0.0218, 0.7184, 0.033], ["O", 0.5582, 0.379, 0.5094], ["O", 0.7385, 0.2462, 0.4198], ["O", 0.2429, 0.6037, 0.9807], ["Ta", 0.1762, 0.2615, 0.5912], ["O", 0.8985, 0.4252, 0.7173], ["O", 0.3522, 0.8212, 0.9542], ["Ta", 0.6963, 0.4106, 0.4182], ["O", 0.5585, 0.7411, 0.6481], ["O", 0.0751, 0.9043, 0.4078], ["Ta", 0.5094, 0.8715, 0.3482], ["O", 0.5881, 0.6981, 0.8958], ["O", 0.9748, 0.6422, 0.6017], ["Ta", 0.6512, 0.1241, 0.7916], ["O", 0.0956, 0.857, 0.6668], ["O", 0.5356, 0.9429, 0.5049], ["O", 0.1384, 0.4659, 0.5853], ["Ta", 0.9734, 0.4858, 0.2292], ["O", 0.3696, 0.424, 0.854], ["Sc", 0.4014, 0.3209, 0.4283], ["Ta", 0.9361, 0.4792, 0.893], ["O", 0.998, 0.2802, 0.5756], ["O", 0.9671, 0.1095, 0.3942], ["O", 0.6183, 0.5274, 0.3196], ["O", 0.8062, 0.5824, 0.8614], ["O", 0.0172, 0.3024, 0.2167], ["Ta", 0.1856, 0.7686, 0.0091], ["O", 0.3063, 0.0447, 0.8273], ["O", 0.693, 0.9949, 0.664], ["O", 0.2289, 0.1055, 0.6088], ["Ta", 0.4123, 0.9735, 0.9496], ["Sc", 0.1424, 0.9901, 0.7729], ["O", 0.9985, 0.9084, 0.2002], ["O", 0.7593, 0.6714, 0.1168], ["Ta", 0.3256, 0.4648, 0.0101], ["Sc", 0.7048, 0.0414, 0.0932], ["O", 0.7783, 0.2056, 0.697], ["Ta", 0.4639, 0.1226, 0.2227], ["Ta", 0.0504, 0.7843, 0.5325], ["O", 0.2046, 0.3036, 0.41], ["Ta", 0.8957, 0.7886, 0.1239], ["O", 0.7354, 0.0986, 0.9274], ["O", 0.5477, 0.7472, 0.22], ["Ta", 0.9624, 0.4831, 0.5713], ["O", 0.6513, 0.7691, 0.4281], ["O", 0.8, 0.8401, 0.2665], ["O", 0.9268, 0.646, 0.2599], ["O", 0.5861, 0.1813, 0.1367], ["O", 0.9494, 0.4864, 0.0609], ["Ta", 0.4022, 0.7317, 0.5905], ["Sc", 0.1796, 0.9453, 0.2663], ["O", 0.8257, 0.0739, 0.2214], ["Ta", 0.6725, 0.6414, 0.7689], ["O", 0.438, 0.5143, 0.1169], ["Sc", 0.5017, 0.3548, 0.7054], ["O", 0.4158, 0.7277, 0.4179], ["Ta", 0.1872, 0.2806, 0.2305], ["Sc", 0.6298, 0.7733, 0.0474], ["O", 0.3659, 0.9565, 0.3117], ["Sc", 0.2261, 0.4781, 0.7436], ["Sc", 0.8754, 0.2213, 0.2979], ["Sc", 0.1899, 0.5203, 0.4138], ["O", 0.7933, 0.5007, 0.5129], ["O", 0.1743, 0.1201, 0.2246], ["O", 0.8211, 0.4101, 0.2805], ["O", 0.0039, 0.4715, 0.4073], ["Sc", 0.7356, 0.6756, 0.2957], ["O", 0.0793, 0.5304, 0.8344], ["O", 0.2307, 0.342, 0.0707], ["Ta", 0.7114, 0.8598, 0.5641], ["O", 0.5861, 0.9879, 0.2538], ["O", 0.3687, 0.0627, 0.0857], ["O", 0.3622, 0.4892, 0.3808], ["O", 0.1318, 0.8974, 0.9228], ["Sc", 0.4001, 0.0386, 0.6684], ["O", 0.519, 0.0079, 0.8126], ["O", 0.9287, 0.3088, 0.8967], ["O", 0.3374, 0.8713, 0.6414], ["O", 0.174, 0.6895, 0.4702], ["O", 0.3313, 0.6075, 0.6691], ["O", 0.7727, 0.7526, 0.6809], ["O", 0.1451, 0.3028, 0.7494], ["O", 0.4971, 0.1665, 0.3904], ["O", 0.3669, 0.2677, 0.2463], ["O", 0.5747, 0.2642, 0.8359], ["O", 0.7911, 0.8781, 0.0302], ["O", 0.0035, 0.096, 0.7634], ["O", 0.5617, 0.9373, 0.0268]]}, "structure_after_r2scan": {"lattice_angstrom": [[11.29, 0.065, 0.103], [0.065, 11.284, -0.011], [0.103, -0.011, 11.231]], "sites_fractional": [["O", 0.8752, 0.8325, 0.4883], ["Sc", 0.6263, 0.1176, 0.4929], ["Ta", 0.8978, 0.9628, 0.3511], ["O", 0.3367, 0.3414, 0.6075], ["O", 0.7491, 0.9939, 0.4456], ["O", 0.6012, 0.5077, 0.7163], ["O", 0.2183, 0.8137, 0.1565], ["Sc", 0.4608, 0.5944, 0.2784], ["O", 0.1463, 0.4867, 0.2366], ["O", 0.5313, 0.1723, 0.6399], ["Ta", 0.9504, 0.2357, 0.7448], ["O", 0.0251, 0.7197, 0.0353], ["O", 0.5564, 0.379, 0.5074], ["O", 0.7314, 0.2448, 0.4108], ["O", 0.2463, 0.6009, 0.9792], ["Ta", 0.1828, 0.2614, 0.5917], ["O", 0.9055, 0.418, 0.7201], ["O", 0.3572, 0.8224, 0.9561], ["Ta", 0.696, 0.4108, 0.4168], ["O", 0.5547, 0.7467, 0.6537], ["O", 0.067, 0.9056, 0.4057], ["Ta", 0.5024, 0.8731, 0.3515], ["O", 0.5904, 0.6985, 0.8989], ["O", 0.9673, 0.6371, 0.5952], ["Ta", 0.658, 0.1286, 0.7916], ["O", 0.0884, 0.8491, 0.6578], ["O", 0.5257, 0.946, 0.5121], ["O", 0.1387, 0.4658, 0.5856], ["Ta", 0.9734, 0.4855, 0.2283], ["O", 0.372, 0.4234, 0.8511], ["Sc", 0.4013, 0.3254, 0.4268], ["Ta", 0.9377, 0.4772, 0.8923], ["O", 0.0074, 0.2745, 0.5771], ["O", 0.9575, 0.1103, 0.3926], ["O", 0.6199, 0.5345, 0.3254], ["O", 0.8054, 0.5778, 0.859], ["O", 0.0184, 0.3034, 0.2162], ["Ta", 0.1889, 0.7658, 0.0048], ["O", 0.311, 0.0432, 0.8299], ["O", 0.6927, 0.9954, 0.6647], ["O", 0.243, 0.1082, 0.6076], ["Ta", 0.4145, 0.9746, 0.951], ["Sc", 0.1592, 0.9769, 0.7575], ["O", 0.9946, 0.9084, 0.1988], ["O", 0.757, 0.6733, 0.1223], ["Ta", 0.3311, 0.4633, 0.0099], ["Sc", 0.7024, 0.0389, 0.0939], ["O", 0.7955, 0.1977, 0.7058], ["Ta", 0.4586, 0.122, 0.2235], ["Ta", 0.0407, 0.7796, 0.5248], ["O", 0.2069, 0.3061, 0.4095], ["Ta", 0.8946, 0.7879, 0.1233], ["O", 0.7334, 0.0997, 0.9307], ["O", 0.5385, 0.752, 0.2232], ["Ta", 0.9635, 0.4772, 0.5715], ["O", 0.6445, 0.7745, 0.4285], ["O", 0.7961, 0.8421, 0.2649], ["O", 0.9256, 0.6455, 0.2628], ["O", 0.5824, 0.1793, 0.1392], ["O", 0.9472, 0.4869, 0.0616], ["Ta", 0.3995, 0.7393, 0.5995], ["Sc", 0.1747, 0.9465, 0.2644], ["O", 0.8229, 0.0734, 0.2196], ["Ta", 0.6737, 0.6414, 0.7699], ["O", 0.4405, 0.5149, 0.1166], ["Sc", 0.5045, 0.3583, 0.7042], ["O", 0.4114, 0.7324, 0.4284], ["Ta", 0.1881, 0.2826, 0.23], ["Sc", 0.6275, 0.7725, 0.051], ["O", 0.3598, 0.9566, 0.3131], ["Sc", 0.2276, 0.4789, 0.743], ["Sc", 0.8733, 0.2216, 0.2917], ["Sc", 0.1875, 0.5182, 0.4119], ["O", 0.7923, 0.4872, 0.5198], ["O", 0.1747, 0.1225, 0.2271], ["O", 0.8205, 0.411, 0.2802], ["O", 0.0019, 0.464, 0.4066], ["Sc", 0.7383, 0.6798, 0.3016], ["O", 0.0798, 0.5315, 0.8356], ["O", 0.2347, 0.3424, 0.0698], ["Ta", 0.7055, 0.8612, 0.5655], ["O", 0.5818, 0.99, 0.2607], ["O", 0.3672, 0.0634, 0.0871], ["O", 0.3607, 0.4929, 0.3783], ["O", 0.1379, 0.8841, 0.9064], ["Sc", 0.4113, 0.0397, 0.6709], ["O", 0.5243, 0.0153, 0.8177], ["O", 0.9401, 0.3067, 0.9014], ["O", 0.3276, 0.8762, 0.656], ["O", 0.1629, 0.6873, 0.4563], ["O", 0.3276, 0.612, 0.6687], ["O", 0.7692, 0.7513, 0.6784], ["O", 0.1488, 0.3038, 0.7504], ["O", 0.4865, 0.1659, 0.393], ["O", 0.3676, 0.2711, 0.2443], ["O", 0.5852, 0.2724, 0.8323], ["O", 0.7914, 0.876, 0.0297], ["O", 0.0239, 0.0917, 0.762], ["O", 0.5627, 0.9368, 0.03]]}, "run_times": ["r²SCAN and HSE06 on the channel's crystal in our DFT code (4 atoms): 11 s on 16 vCPUs (Intel Xeon).", "melt, quench and vibrations of the glass with PET-MAD, 6 runs (99 atoms): 2,067 to 2,148 s each on 4 vCPUs (AMD EPYC).", "r²SCAN relaxation of the glass in our DFT code, 6 runs (99 atoms): 135 to 538 s each on 16 vCPUs (AMD EPYC, Intel Xeon).", "levels of the glass in our DFT code, once with HSE06 and twice with dielectric-dependent PBE0, 6 runs (99 atoms): 218 to 419 s each on 16 vCPUs (AMD EPYC).", "melt and quench of the insulator on the channel with PET-MAD, 10 runs (282 atoms): 587 to 1,859 s each on 16 vCPUs (AMD EPYC, Intel Xeon).", "r²SCAN relaxation of the stack in our DFT code, 10 runs (372 atoms): 340 to 882 s each on 16 vCPUs (AMD EPYC, Intel Xeon)."]}